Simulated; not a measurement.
{"formula": "Y4GeO8", "space_group": "Pnma", "property": "lattice thermal conductivity", "of": {"temperature_K": 600}, "method": {"name": "the phonons' Boltzmann equation with three-phonon, four-phonon and isotope scattering, and wave-like tunnelling between branches, on forces from r²SCAN", "program": "The DFT code, phono3py 4.13 and FourPhonon 1.3, with our own scripts for the force constants", "known_error": "In our test of r²SCAN near 300 K on 7 crystals with such strongly damped phonons, it was typically a factor of 1.4 from the measured value, and mostly too low."}, "notes": ["The crystal is taken as perfectly ordered, and any mixing of its elements on one kind of site, as in a solid solution, would usually lower the conductivity, and greatly if their masses differ widely.", "The conductivity is a mean over directions, for the perfect lattice as it is at 0 K, whether or not that survives to this temperature.", "The force constants were fitted to the forces in 36 randomly displaced supercells, with Born charges found by perturbation theory with r²SCAN.", "The strongest bonds set the cubic forces' share, which says little of a loosely held atom.", "The carriers' medians are weighted by the heat that each mode carries, and that of the free path needn't be the product of the other two. These medians follow whichever modes still carry the heat, so more scattering can raise them.", "Branches are counted from the lowest at each wavevector.", "The phonons' mesh has 75 wavevectors, and a listed mode's share of the heat is that of all its equivalent wavevectors together. The modes nearest Γ also stand for the longer waves that the mesh misses, so their shares, and those of the lowest frequencies, depend on the mesh. The four-phonon rates are sampled at random, so the lifetime and share of a mode that is scattered mostly that way can be far off.", "Tunnelling between branches is in the conductivity, and is left out of the shares of the heat and of the medians.", "An element's sites are numbered in the order in which the structure lists them.", "Wavevectors q are in the reciprocal axes of the conventional cell.", "The remaining notes are on the crystal's structure and ground state.", "The gap in r²SCAN is typically 20 to 30% too narrow, by our tests."], "caution": "Some of these results are doubtful; see the notes after them.", "values": {"conductivity_W_per_m_K": 2.0, "conductivity_by_axis_W_per_m_K": {"a": 1.6, "b": 2.3, "c": 2.0}, "isotopically_pure_conductivity_W_per_m_K": 2.0, "conductivity_in_100_nm_grains_W_per_m_K": 1.8, "conductivity_by_axis_within_one_100_nm_grain_W_per_m_K": {"a": 1.4, "b": 2.1, "c": 2.0}, "frequency_below_which_heat_is_carried_in_100_nm_grains_cm-1": {"50%": 88, "90%": 294}, "percent_of_heat_by_the_lowest_three_branches_in_100_nm_grains": 30, "lattice_thermal_diffusivity_mm2_per_s": 0.69, "isochoric_heat_capacity_MJ_per_m3_K": 2.85, "heat_carriers": {"median_free_path_nm": 4.9, "median_speed_km_per_s": 2.6, "median_lifetime_ps": 1.9, "percent_of_heat_capacity_that_carries_half_the_heat": 1.2}, "frequency_below_which_heat_is_carried_cm-1": {"50%": 81, "90%": 266}, "percent_of_heat_by_frequency_cm-1": {"0 to 50": 33, "50 to 100": 32, "100 to 150": 15, "150 to 200": 7, "200 to 250": 3, "250 to 300": 2, "300 to 350": 2, "350 to 400": 2, "400 to 450": 2, "over 450": 3}, "percent_of_heat_by_branch": {"1": 14, "2": 15, "3": 6, "4": 6, "5": 7, "6": 5, "7 to 156": 47}, "modes_that_carry_the_most_heat": [{"branch": 1, "at": "q = (1/3, 1/5, 0)", "equivalent_wavevectors": 4, "frequency_cm-1": 35, "speed_km_per_s": 3.1, "lifetime_ps": 11, "percent_of_heat": 4.2}, {"branch": 2, "at": "q = (1/3, 1/5, 0)", "equivalent_wavevectors": 4, "frequency_cm-1": 36, "speed_km_per_s": 3.1, "lifetime_ps": 9.6, "percent_of_heat": 3.7}, {"branch": 2, "at": "q = (1/3, 0, 0)", "equivalent_wavevectors": 2, "frequency_cm-1": 22, "speed_km_per_s": 3.5, "lifetime_ps": 20, "percent_of_heat": 3.4}, {"branch": 1, "at": "q = (1/3, 0, 0)", "equivalent_wavevectors": 2, "frequency_cm-1": 20, "speed_km_per_s": 3.3, "lifetime_ps": 20, "percent_of_heat": 3.0}, {"branch": 1, "at": "q = (0, 1/5, 0)", "equivalent_wavevectors": 2, "frequency_cm-1": 30, "speed_km_per_s": 3.2, "lifetime_ps": 12, "percent_of_heat": 3.0}, {"branch": 2, "at": "q = (0, 1/5, 0)", "equivalent_wavevectors": 2, "frequency_cm-1": 33, "speed_km_per_s": 3.3, "lifetime_ps": 10, "percent_of_heat": 2.9}, {"branch": 3, "at": "q = (1/3, 0, 0)", "equivalent_wavevectors": 2, "frequency_cm-1": 31, "speed_km_per_s": 4.4, "lifetime_ps": 10, "percent_of_heat": 2.8}, {"branch": 6, "at": "q = (1/3, 1/5, 0)", "equivalent_wavevectors": 4, "frequency_cm-1": 69, "speed_km_per_s": 4.4, "lifetime_ps": 3.0, "percent_of_heat": 2.4}], "heat_capacity_weighted_anharmonic_linewidth_percent_of_frequency": 4.5, "cubic_forces_at_classical_thermal_displacements_percent_of_harmonic": 20, "four_phonon_percent_of_heat_carrying_phonons_scattering": 26, "tunnelling_percent_of_conductivity": 39}, "structure": {"cell": {"a": 18.201, "b": 7.098, "c": 5.438}, "sites": [["Y", "4c", 0.0202, 0.25, 0.0251], ["Y", "4c", 0.2157, 0.25, 0.0289], ["Y", "8d", 0.0975, 0.0067, 0.531], ["Ge", "4c", 0.3205, 0.25, 0.491], ["O", "4c", 0.1215, 0.25, 0.2767], ["O", "4c", 0.1214, 0.25, 0.7764], ["O", "4c", 0.3356, 0.25, 0.8132], ["O", "4c", 0.4016, 0.25, 0.3114], ["O", "8d", 0.0095, 0.5258, 0.2575], ["O", "8d", 0.2261, 0.5557, 0.8645]], "relaxed_in": "r²SCAN", "starting_structure": "a guess, made by putting other elements into another crystal's structure, and relaxing or resizing it with learned potentials"}, "ground_state": {"method": "r²SCAN", "program": "dft", "energy_above_hull_meV_per_atom": 0, "magnetic_order": "none"}, "notes_on_the_results": {"notes": ["The conductivity would be 30% higher without four-phonon scattering, and unchanged in the relaxation-time approximation.", "Our own correction for the longest sound waves, which phono3py's mesh samples poorly, gives 7% of the conductivity.", "The grains' walls are taken to scatter every phonon. The conductivity in grains includes 0.77 W/(m K) of tunnelling, which was calculated again with the walls' scattering added to the modes' widths. The values by axis within one grain include tunnelling.", "Tunnelling isn't calculated again for the mean values without four-phonon scattering and with one isotope of each element, but is held at 0.77 W/(m K).", "By the fitted force constants, the lowest optical mode at Γ is 36 cm⁻¹, moving the atoms mostly along a, with 66% of its kinetic energy on Y (66% on Y3) and 32% on O (16% on O6); and the lowest mode of the waves that double the cell, at q = (1/2, 0, 0), is 30 cm⁻¹, moving the atoms mostly along c, with 63% of its kinetic energy on Y (31% on Y3 and 16% on Y2), 24% on O and 14% on Ge. Under 40 cm⁻¹ the fit can be off by tens of cm⁻¹, and can hide a weak instability. A mode can be low because its atoms are heavy, so these shares needn't show which atom is held most loosely.", "At 600 K its phonons are strongly damped. Heat then also shifts their frequencies, which is left out, and can change the value by a third or more.", "A separate calculation of its harmonic spectrum, by frozen waves, found no imaginary mode at its own wavevectors."]}, "run_times": {"this_property": ["Drawing of randomly displaced supercells: 5 s on 4 vCPUs (AMD EPYC).", "r²SCAN single point, 40 runs: from 9 s (156 atoms, 2 k-points) to 65 s (260 atoms, 3 k-points) on 16 vCPUs (AMD EPYC), summing to 23 min.", "r²SCAN DFPT permittivity and Born charges with their ground state (52 atoms, 16 k-points, further k-points of its own for the field's response): 83 s on 16 vCPUs (AMD EPYC).", "phono3py and FourPhonon, phonon Boltzmann transport with three-phonon scattering and randomly sampled four-phonon processes, after a fit of force constants to given forces (52 atoms, 75 three-phonon q-points): 9.6 min on 16 vCPUs (Intel Xeon).", "Together these used 8.9 vCPU-hours."]}}